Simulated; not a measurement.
{"formula": "SiO2", "space_group": "P3_221", "property": "a dopant's or impurity's charge states, levels and formation energy", "of": {"defect": "C on O's site"}, "series": ["Guests on O's site in SiO2 (P3_221)", "C on O's site in different crystals"], "results": {"r²SCAN": {"method": {"name": "r²SCAN supercell at one k-point, searched from several starting structures in PBEsol, corrected for its size, and set against HSE06's band edges", "program": "VASP 6.6.1 for the supercells and the alignment of the band edges, and our DFT code for the host's permittivities, gap in HSE06 and competing phases, with our own scripts for the search, the relaxations and the size correction", "known_error": "As it's run here, against 16 measured levels of s and p elements on a site (12 in Si or Ge), this method was 0.09 eV off on average, or 7% of the gap (34% at worst), where guessing mid-gap is 31% off. That passed our mark. It gave no value for 2 more. The tests of the method as it's run here weren't blind: the calculation, and our rules for which values count, were refined after results on those cases had been seen, though nothing was fitted to them. Formation energies were checked only for 8 interstitial 3d metals in Si, and were 0.43 eV (16%) from measured ones on average, and mostly too low.", "formation_energies": "They are VASP's, and aren't shifted to our DFT code's, since no repeat in that code gave one. Only one of the host's elements is set by our DFT code's formation energy of the host. VASP's PAW files here are lighter, and on 247 binary compounds such files' formation energies differed from our DFT code's by 2% on average, but by up to 0.6 eV an ion in oxides."}, "values": {"stable_charges": null, "transition_levels": null, "formation_energy_with_fermi_level_at_valence_band_top_eV": null, "formation_energy_with_fermi_level_in_mid_gap_eV": null}}, "HSE06": {"method": {"name": "HSE06 supercell at one k-point, with the atoms relaxed from where r²SCAN left them after a search in PBEsol, and also from where the other hybrid did, and corrected for its size", "program": "Our DFT code, after the semilocal runs in VASP 6.6.1, with our own scripts for the search, the relaxations and the size correction", "known_error": "As it's run here, against 18 measured levels of s and p elements on a site (13 in Si or Ge), this method was 0.08 eV off on average, or 9% of the gap (36% at worst), and mostly too high, where guessing mid-gap is 32% off. That passed our mark. The tests of the method as it's run here weren't blind: the calculation, and our rules for which values count, were refined after results on those cases had been seen, though nothing was fitted to them."}, "values": {"stable_charges": null, "transition_levels": null}}, "DD-RSH-CAM": {"method": {"name": "DD-RSH-CAM supercell at one k-point, with the atoms relaxed from where r²SCAN left them after a search in PBEsol, and also from where the other hybrid did, and corrected for its size", "program": "Our DFT code, after the semilocal runs in VASP 6.6.1, with our own scripts for the search, the relaxations and the size correction", "known_error": "As it's run here, against 16 measured levels of s and p elements on a site (13 in Si or Ge), this method was 0.10 eV off on average, or 10% of the gap (42% at worst), and mostly too high, where guessing mid-gap is 31% off. That passed our mark. It gave no value for 2 more. The tests of the method as it's run here weren't blind: the calculation, and our rules for which values count, were refined after results on those cases had been seen, though nothing was fitted to them."}, "values": {"stable_charges": null, "transition_levels": null}}}, "explaining_quantities": {"about": "These are for the first supercell, and the charges that came out stable, except those whose energy is only an estimate. Each functional relaxes from the last one's structure, and stops once it's predicted to gain under 8 meV more (16 in r²SCAN, after its first step), so distances may be a few hundredths of an Å off its own minimum, or still the last one's. One k-point can split bonds that should be equal, by as much as 6% for a soft centre in a narrow gap, and so a splitting of that size doesn't show a real distortion. A guest's move off its site may be false too. Orbitals are Kohn–Sham ones at the supercell's one k-point, which misses the band edges, and count from that functional's own valence-band top with no correction for the cell's charge, so they aren't transition levels. The nearest atoms needn't all be bonded.", "host_band_edges_on_r²SCAN's_structure_with_the_mean_potentials_aligned": {"r²SCAN": {"valence_band_top_eV": 0.0, "conduction_band_bottom_eV": 6.6}, "HSE06": {"valence_band_top_eV": -0.89, "conduction_band_bottom_eV": 6.9}}, "r²SCAN": {"moments_and_shares": "within VASP's atomic spheres", "nearest_atoms_of_the_replaced_atom_Å": {"Si": [1.61, 1.62]}, "by_charge": {"+4": {"is_settled": false, "nearest_atoms_Å": {"O": [1.13], "Si": [1.99]}, "guest_off_its_site_Å": 0.92, "largest_move_of_a_host_atom_Å": 2.15, "the_cell's_moment_μB": 0, "highest_filled_orbital": {"eV": 0.1, "percent_on_the_guest": 0}, "lowest_empty_orbital": {"eV": 3.52, "percent_on_the_guest": 53}}, "+2": {"is_settled": false, "nearest_atoms_Å": {"O": [1.27], "Si": [1.91]}, "guest_off_its_site_Å": 0.63, "largest_move_of_a_host_atom_Å": 1.36, "the_cell's_moment_μB": 0, "highest_filled_orbital": {"eV": 0.2, "percent_on_the_guest": 19}, "lowest_empty_orbital": {"eV": 2.84, "percent_on_the_guest": 55}}, "0": {"is_settled": false, "no_atom_moved_in_this_functional": true, "guest_off_its_site_Å": 0.09, "largest_move_of_a_host_atom_Å": 0.21, "the_cell's_moment_μB": 2, "moment_on_the_guest_μB": 0.87, "highest_filled_orbital": {"eV": 1.27, "percent_on_the_guest": 67}, "lowest_empty_orbital": {"eV": 4.32, "percent_on_the_guest": 70}}, "-1": {"is_settled": false, "nearest_atoms_Å": {"Si": [1.75, 1.75]}, "guest_off_its_site_Å": 0.36, "largest_move_of_a_host_atom_Å": 0.23, "the_cell's_moment_μB": 1, "moment_on_the_guest_μB": 0.38, "highest_filled_orbital": {"eV": 3.73, "percent_on_the_guest": 67}, "lowest_empty_orbital": {"eV": 5.41, "percent_on_the_guest": 66}}, "-2": {"is_settled": false, "nearest_atoms_Å": {"Si": [1.75, 1.75, 1.78]}, "guest_off_its_site_Å": 0.47, "largest_move_of_a_host_atom_Å": 1.38, "the_cell's_moment_μB": 0, "highest_filled_orbital": {"eV": 2.88, "percent_on_the_guest": 64}, "lowest_empty_orbital": {"eV": 7.01, "percent_on_the_guest": 2}}}}, "HSE06": {"moments_and_shares": "Hirshfeld's and Voronoi's, in our DFT code", "nearest_atoms_of_the_replaced_atom_Å": {"Si": [1.61, 1.61]}, "by_charge": {"+4": {"is_settled": false, "nearest_atoms_Å": {"O": [1.11], "Si": [2.01]}, "guest_off_its_site_Å": 0.9, "largest_move_of_a_host_atom_Å": 2.15, "the_cell's_moment_μB": 0, "highest_filled_orbital": {"eV": 0.09, "percent_on_the_guest": 0}, "lowest_empty_orbital": {"eV": 5.25, "percent_on_the_guest": 56}}, "+2": {"is_settled": false, "nearest_atoms_Å": {"O": [1.26], "Si": [1.91]}, "guest_off_its_site_Å": 0.63, "largest_move_of_a_host_atom_Å": 1.39, "the_cell's_moment_μB": 0, "highest_filled_orbital": {"eV": 0.38, "percent_on_the_guest": 28}, "lowest_empty_orbital": {"eV": 4.32, "percent_on_the_guest": 58}}, "0": {"is_settled": false, "nearest_atoms_Å": {"Si": [1.8]}, "guest_off_its_site_Å": 0.09, "largest_move_of_a_host_atom_Å": 0.21, "the_cell's_moment_μB": 2, "moment_on_the_guest_μB": 1.42, "highest_filled_orbital": {"eV": 1.6, "percent_on_the_guest": 72}, "lowest_empty_orbital": {"eV": 5.63, "percent_on_the_guest": 69}}, "-1": {"is_settled": false, "nearest_atoms_Å": {"Si": [1.74, 1.74]}, "guest_off_its_site_Å": 0.37, "largest_move_of_a_host_atom_Å": 0.24, "the_cell's_moment_μB": 1, "moment_on_the_guest_μB": 0.65, "highest_filled_orbital": {"eV": 3.94, "percent_on_the_guest": 68}, "lowest_empty_orbital": {"eV": 6.54, "percent_on_the_guest": 62}}, "-2": {"is_settled": false, "nearest_atoms_Å": {"Si": [1.75, 1.75, 1.78]}, "guest_off_its_site_Å": 0.46, "largest_move_of_a_host_atom_Å": 1.4, "the_cell's_moment_μB": 0, "highest_filled_orbital": {"eV": 3.17, "percent_on_the_guest": 65}, "lowest_empty_orbital": {"eV": 8.22, "percent_on_the_guest": 1}}}}, "DD-RSH-CAM": {"moments_and_shares": "Hirshfeld's and Voronoi's, in our DFT code", "nearest_atoms_of_the_replaced_atom_Å": {"Si": [1.59, 1.59]}, "by_charge": {"+4": {"is_settled": false, "nearest_atoms_Å": {"O": [1.09], "Si": [2.01]}, "guest_off_its_site_Å": 0.83, "largest_move_of_a_host_atom_Å": 2.19, "the_cell's_moment_μB": 0, "highest_filled_orbital": {"eV": 0.1, "percent_on_the_guest": 0}, "lowest_empty_orbital": {"eV": 8.76, "percent_on_the_guest": 55}}, "+2": {"is_settled": false, "nearest_atoms_Å": {"O": [1.25], "Si": [1.91]}, "guest_off_its_site_Å": 0.6, "largest_move_of_a_host_atom_Å": 1.45, "the_cell's_moment_μB": 0, "highest_filled_orbital": {"eV": 0.79, "percent_on_the_guest": 32}, "lowest_empty_orbital": {"eV": 7.78, "percent_on_the_guest": 58}}, "0": {"is_settled": false, "nearest_atoms_Å": {"Si": [1.8]}, "guest_off_its_site_Å": 0.11, "largest_move_of_a_host_atom_Å": 0.21, "the_cell's_moment_μB": 2, "moment_on_the_guest_μB": 1.45, "highest_filled_orbital": {"eV": 2.08, "percent_on_the_guest": 75}, "lowest_empty_orbital": {"eV": 9.2, "percent_on_the_guest": 67}}, "-1": {"is_settled": false, "nearest_atoms_Å": {"Si": [1.74, 1.74]}, "guest_off_its_site_Å": 0.38, "largest_move_of_a_host_atom_Å": 0.26, "the_cell's_moment_μB": 1, "moment_on_the_guest_μB": 0.66, "highest_filled_orbital": {"eV": 4.96, "percent_on_the_guest": 70}, "lowest_empty_orbital": {"eV": 10.12, "percent_on_the_guest": 59}}, "-2": {"is_settled": false, "nearest_atoms_Å": {"Si": [1.74, 1.74]}, "guest_off_its_site_Å": 0.54, "largest_move_of_a_host_atom_Å": 1.43, "the_cell's_moment_μB": 0, "highest_filled_orbital": {"eV": 4.1, "percent_on_the_guest": 67}, "lowest_empty_orbital": {"eV": 11.35, "percent_on_the_guest": 1}}}}}, "structure": {"host": {"relaxed_in": "r²SCAN", "relaxed_by": "our DFT code", "cell": {"a": 4.92, "c": 5.416}, "sites": [["Si", "3a", 0.4689, 0, "2/3"], ["O", "6c", 0.1439, 0.7308, 0.5489]], "starting_structure": "a measured one from the Crystallography Open Database"}, "defect_in_r²SCAN": {"supercell_vectors_Å": [[-4.92, -8.521, 0.0], [-9.839, 0.0, 0.0], [0.0, 0.0, -10.832]], "the_16_nearest_atoms_from_the_guest_by_charge_Å": {"+4, not settled": [["O", -0.67, -0.43, -0.8], ["Si", 1.18, 0.93, 1.31], ["O", 2.18, 1.52, 0.26], ["O", 0.09, 1.84, 1.99], ["O", 1.78, -0.19, 2.24], ["O", 2.0, -1.94, -0.76], ["O", -0.72, 2.62, -1.03], ["O", 0.09, -3.05, 0.66], ["O", -2.69, 1.56, 0.33], ["Si", 1.63, -2.93, 0.41], ["O", 2.13, -0.09, -2.66], ["O", -2.06, -2.19, 1.96], ["Si", -2.24, 2.76, -0.6], ["O", 0.32, 1.68, -3.24], ["O", -3.1, -1.81, -1.01], ["Si", 0.3, 2.98, -2.3]], "+2, not settled": [["O", 0.67, 0.02, 1.08], ["Si", -0.19, 1.85, -0.46], ["Si", -0.36, -1.35, -1.34], ["O", 1.31, 1.92, -1.01], ["O", 1.07, -1.47, -2.04], ["O", -0.6, 2.55, 0.88], ["O", -1.46, -0.71, -2.34], ["Si", 1.58, -1.18, 2.06], ["O", -0.84, -2.71, -0.65], ["O", 1.78, -2.19, 0.85], ["O", -1.19, 2.58, -1.76], ["O", -2.81, -1.9, 0.93], ["O", 0.51, -1.53, 3.16], ["O", -1.93, -0.64, 3.08], ["Si", -1.97, -3.18, 0.42], ["O", -3.37, 1.53, -0.7]], "0, not settled": [["Si", 1.04, 1.29, 0.68], ["Si", -0.05, -1.24, -1.3], ["O", 1.97, 1.78, -0.55], ["O", -1.01, -0.71, -2.49], ["O", -0.55, -2.64, -0.67], ["O", 1.44, -1.42, -1.91], ["O", 1.97, 0.68, 1.87], ["O", 0.16, 2.52, 1.24], ["O", -0.98, -0.6, 3.01], ["O", -2.36, -1.91, 1.17], ["O", 2.5, -1.83, 1.21], ["O", -2.97, 0.57, 1.75], ["Si", -2.44, -0.82, 2.36], ["Si", -1.48, -3.12, 0.57], ["O", -2.96, 1.83, -0.56], ["Si", 2.47, -0.75, 2.42]], "-1, not settled": [["Si", 1.16, 1.23, 0.46], ["Si", 0.19, -1.11, -1.33], ["O", -0.31, -2.61, -0.83], ["O", -0.75, -0.66, -2.62], ["O", 0.41, 2.58, 1.03], ["O", 2.16, 0.7, 1.67], ["O", 2.17, 1.79, -0.72], ["O", 1.65, -1.4, -2.04], ["O", -0.78, -0.56, 2.92], ["O", -2.19, -1.94, 1.06], ["Si", -2.19, -0.78, 2.18], ["O", -2.77, 0.62, 1.62], ["Si", -1.23, -3.08, 0.4], ["O", -2.76, 1.88, -0.72], ["O", 2.74, -1.81, 1.07], ["Si", 2.67, -0.7, 2.25]], "-2, not settled": [["Si", 0.16, -1.0, -1.42], ["Si", 1.18, 1.24, 0.38], ["Si", -1.26, -0.32, 1.21], ["O", 0.38, 2.54, 1.01], ["O", -1.93, -1.79, 0.86], ["O", -0.63, -0.24, 2.71], ["O", -0.32, -2.55, -1.1], ["O", 2.29, 0.8, 1.53], ["O", -0.74, -0.52, -2.73], ["O", 1.67, -1.12, -2.06], ["O", -2.51, 0.73, 1.26], ["O", 2.1, 1.84, -0.86], ["Si", -1.15, -3.04, 0.21], ["O", 2.8, -1.74, 0.97], ["Si", 2.79, -0.62, 2.15], ["O", -2.96, 2.02, -0.97]]}}}, "notes": {"on all the methods": ["Charges from +4 to −2 were calculated, in a supercell of 72 atoms whose images lie 9.8 Å apart. There, at one mean-value k-point, away from Γ, VASP relaxed 55 defect structures with PBEsol, and then, with r²SCAN, the best at each charge that the defect held. A relaxation stops, often at its first step in the second functional, once it is predicted to gain under 4 meV more in the first or 8 meV in the second (16 after its first step), and that gain is counted. One that runs out of steps may have up to 50 meV left. The size correction (after Kumagai and Oba) uses a static permittivity of 4.4 to 4.6 by axis.", "Only the nearest neighbours are listed, so longer bonds may be left out.", "Every value leaves out spin–orbit coupling, which in r²SCAN hardly changes the host's gap.", "The host was relaxed with its symmetry kept. On a coarser k-mesh that both codes took, VASP's gap with the supercell's PAW files differs from our DFT code's in HSE06 by −0.005 eV (−0.1%), and in DD-RSH-CAM by −0.001 eV (+0.0%).", "DD-RSH-CAM's share of exact exchange comes from the electronic permittivity in r²SCAN, and wasn't made self-consistent. Fitted to the screening in the random-phase approximation on r²SCAN's bands, its inverse range is 1.42 Å⁻¹.", "The search can miss a lower structure. In the quickest 59 settled defects of a random sample, twelve further random starting structures at each charge that they held lowered the least energy at some Fermi level by over 0.1 eV in 8, in r²SCAN's first supercell, and by up to 1.3 eV (26% of that gap). This record's search had no such random structures.", "To scale any error here, 0.1 eV is 1.3% of this crystal's gap in HSE06. The tests and other runs of ours that the methods' notes cite mostly used earlier builds of the programs."], "on r²SCAN": ["The band edges are HSE06's, by our DFT code, 7.8 eV apart, with the top placed by VASP. Aligned by the mean electrostatic potential, HSE06's valence-band top lies 0.89 eV below r²SCAN's, and its conduction-band bottom 0.30 eV above r²SCAN's, whose gap is 6.60 eV with the supercell's settings. Unless it is said below, a deep level stays put while those edges move, so its depth changes by that edge's shift.", "The defect's levels aren't settled, since at a charge of +4 a rearrangement reached the far half of the cell. Started from the same rearrangement, the perfect supercell gains nothing that matters in PBEsol, so the rearrangement is the defect's own, and reaches too far for this cell.", "The study goes on without counting those runs of the defect, so none of the numbers below is settled. As the Fermi level rises through the gap, the defect's charge goes from +4 to +2, then 0, then −1, then −2. (+4/+2) lies 1.10 eV above the valence-band top and 6.69 eV below the conduction-band bottom.", "At a charge of −2, it has 3 Si at 1.75 to 1.78 Å, where O had 2 Si at 1.61 Å, and lies 0.5 Å off the site, and one Si atom has moved 1.4 Å towards the defect's site. At a charge of −1, with one unpaired electron and 81% of the atoms' spin on one C, it has 2 Si at 1.75 Å, where O had 2 Si at 1.61 Å, and lies 0.4 Å off the site. At a charge of +2, it has 1 O at 1.27 Å, where O had 2 Si at 1.61 Å (of which 2 Si are now 1.92 Å away), and lies 0.6 Å off the site, and one Si atom has moved 1.4 Å off its site. At a charge of +4, it has 1 O at 1.13 Å, where O had 2 Si at 1.61 Å (of which 2 Si are now 1.99 to 3.38 Å away), and lies 0.9 Å off the site, and one Si atom has moved 2.1 Å off its site.", "Where the energy is below zero, the defect would form until it had moved the Fermi level.", "Its luminescence isn't settled, since its levels aren't, so these numbers are only for information. The atoms then move, by 1.8 amu^½ Å in mass-weighted distance, and give 1.20 eV to phonons, so the emission peaks at 3.92 eV. Of that relaxation, 0.39 eV is the correction for the cell's size, mostly for the ions' polarisation beyond it. The motion and its forces are only those within the cell. By the forces that set off that motion, the phonons' mean energy is 87 meV, and so the Huang–Rhys factor is 14. That makes the band 0.76 eV wide at half its height in the cold, and 0.79 eV at 300 K. The two states' parabolas cross 3.2 eV up, which is the classical barrier to capture without light. Any error in HSE06's gap passes into these energies.", "At a charge of +4 and +2 at least one starting structure didn't settle, or moved atoms too far out for this cell, and is left out. The search stops at a charge of +4, though the defect may have more electrons to lose. So a level may be missing, and the formation energy too high where the Fermi level is low. Runs beyond it were made, but some didn't settle or moved atoms too far out for this cell.", "These further numbers aren't settled. Another state at a charge of +4 isn't counted, since a rearrangement reached the far half of the cell. If it is counted, then by r²SCAN's own states, at +4, +3, +2, +1, 0, −1 and −2, (+4/+2) lies 1.76 eV above the valence-band top.", "The chemical potentials rest on energies at 0 K in r²SCAN, by our DFT code, of the elements, the host and any competing phases, each relaxed within its symmetry and searched for lower magnetic states in small cells. Those phases were picked from lists of known and predicted crystals by earlier calculations and learned potentials' estimates, so one may have been missed. Unmeasured cells that seem to be only the host with a little of the guest weren't counted."], "on HSE06": ["The defect's levels aren't settled, since at a charge of +4 a rearrangement reached the far half of the cell. Started from the same rearrangement, the perfect supercell gains nothing that matters in PBEsol, so the rearrangement is the defect's own, and reaches too far for this cell. The study goes on without counting those runs of the defect, so none of the numbers below is settled.", "Our DFT code then relaxed the perfect cell and nine of the defect's structures in HSE06, on the same lattice. The perfect cell's atoms moved by up to 0.02 Å, which gained 0.04 eV, and the defect's structures were given the same moves beforehand. The valence-band top and the gap of 7.82 eV are HSE06's by our DFT code for the crystal's own cell, whose atoms were relaxed likewise, but on a k-mesh and with its symmetry kept. That widened the gap by 0.03 eV.", "At each structure's end our DFT code searched for a lower electronic state, with the net spin free. The atoms were held in that search, so it can miss a state that is lower only once they have moved. For the states that count it found none more than 0.03 eV lower.", "At a charge of +2 the defect was also relaxed from the structure and spin that it has in DD-RSH-CAM, which gave no clearly lower state that it holds tightly.", "At a charge of −2, it has 3 Si at 1.75 to 1.78 Å, where O had 2 Si at 1.61 Å, and lies 0.5 Å off the site, and one Si atom has moved 1.4 Å towards the defect's site. At a charge of −1, with one unpaired electron and 65% of the atoms' spin on one C, it has 2 Si at 1.74 Å, where O had 2 Si at 1.61 Å, and lies 0.4 Å off the site. At a charge of +2, it has 1 O at 1.26 Å, where O had 2 Si at 1.61 Å (of which 2 Si are now 1.91 to 1.94 Å away), and lies 0.6 Å off the site, and one Si atom has moved 1.4 Å off its site. At a charge of +4, it has 1 O at 1.11 Å, where O had 2 Si at 1.61 Å (of which 2 Si are now 2.01 to 3.39 Å away), and lies 0.9 Å off the site, and one Si atom has moved 2.2 Å off its site.", "The defect's own relaxation in HSE06 gained 0.07 eV at +4, 0.06 eV at +3, 0.03 eV at +2, 0.02 eV at +1, 0.01 eV at 0, 0.00 eV at −1 and 0.02 eV at −2.", "Its luminescence isn't settled, since its levels aren't, so these numbers are only for information. The atoms then move, by 2.0 amu^½ Å in mass-weighted distance, and give 1.35 eV to phonons, so the emission peaks at 3.74 eV. Of that relaxation, 0.39 eV is the correction for the cell's size, mostly for the ions' polarisation beyond it. The motion and its forces are only those within the cell. By the forces that set off that motion, the phonons' mean energy is 88 meV, and so the Huang–Rhys factor is 15. That makes the band 0.81 eV wide at half its height in the cold, and 0.84 eV at 300 K. The two states' parabolas cross 2.6 eV up, which is the classical barrier to capture without light. Any error in HSE06's gap passes into these energies.", "At a charge of +4 and +2 at least one starting structure didn't settle, or moved atoms too far out for this cell, and is left out. The search stops at a charge of +4, though the defect may have more electrons to lose. So a level may be missing where the Fermi level is low. Runs beyond it were made, but some didn't settle or moved atoms too far out for this cell.", "These further numbers aren't settled. Another state at a charge of +4 isn't counted, since a rearrangement reached the far half of the cell before the hybrid's own relaxation. If it is counted, then by HSE06's own states, at +4, +3, +2, +1, 0, −1 and −2, (+4/+2) lies 1.86 eV above the valence-band top."], "on DD-RSH-CAM": ["The defect's levels aren't settled, since at a charge of +4 a rearrangement reached the far half of the cell. Started from the same rearrangement, the perfect supercell gains nothing that matters in PBEsol, so the rearrangement is the defect's own, and reaches too far for this cell. The study goes on without counting those runs of the defect, so none of the numbers below is settled.", "Our DFT code then relaxed the perfect cell and nine of the defect's structures in DD-RSH-CAM, on the same lattice. The perfect cell's atoms moved by up to 0.10 Å, which gained 1.10 eV, and the defect's structures were given the same moves beforehand. The valence-band top and the gap of 10.96 eV are DD-RSH-CAM's by our DFT code for the crystal's own cell, whose atoms were relaxed likewise, but on a k-mesh and with its symmetry kept. That widened the gap by 0.13 eV. DD-RSH-CAM's share of exact exchange falls from 100% at short range to 42% at long range, which is the inverse of the crystal's electronic permittivity, and is half way between at 0.3 Å.", "At each structure's end our DFT code searched for a lower electronic state, with the net spin free. The atoms were held in that search, so it can miss a state that is lower only once they have moved. For the states that count it found none more than 0.03 eV lower.", "At a charge of +2 the defect was also relaxed from the structure and spin that it has in HSE06, which gave no clearly lower state that it holds tightly.", "That puts (+4/+2) 6.69 eV, (+2/0) 6.00 eV, (0/−1) 2.68 eV and (−1/−2) 2.55 eV below HSE06's conduction-band bottom.", "At a charge of −1, with one unpaired electron and 66% of the atoms' spin on one C, it has 2 Si at 1.74 Å, where O had 2 Si at 1.59 Å, and lies 0.4 Å off the site. At a charge of 0, with two unpaired electrons and 73% of the atoms' spin on one C, it has 2 Si at 1.80 Å, where O had 2 Si at 1.59 Å. At a charge of +2, it has 1 O at 1.25 Å, where O had 2 Si at 1.59 Å (of which 2 Si are now 1.91 to 1.94 Å away), and lies 0.6 Å off the site, and one Si atom has moved 1.4 Å off its site. At a charge of +4, it has 1 O at 1.09 Å, where O had 2 Si at 1.59 Å (of which 2 Si are now 2.01 to 3.41 Å away), and lies 0.8 Å off the site, and one Si atom has moved 2.2 Å off its site.", "The defect's own relaxation in DD-RSH-CAM gained 0.82 eV at +4, 0.70 eV at +3, 0.48 eV at +2, 0.37 eV at +1, 0.03 eV at 0, 0.04 eV at −1 and 0.32 eV at −2.", "Its luminescence isn't settled, since its levels aren't, so these numbers are only for information. The atoms then move, by 1.9 amu^½ Å in mass-weighted distance, and give 1.36 eV to phonons, so the emission peaks at 6.06 eV. Of that relaxation, 0.40 eV is the correction for the cell's size, mostly for the ions' polarisation beyond it. The motion and its forces are only those within the cell. By the forces that set off that motion, the phonons' mean energy is 95 meV, and so the Huang–Rhys factor is 14. That makes the band 0.84 eV wide at half its height in the cold, and 0.87 eV at 300 K. The two states' parabolas cross 6.7 eV up, which is the classical barrier to capture without light. Any error in DD-RSH-CAM's gap passes into these energies.", "At a charge of +4 and +2 at least one starting structure didn't settle, or moved atoms too far out for this cell, and is left out. At a charge of +2 even the tetrahedra far from the defect turn, though they keep their bonds, so the energy there depends more than usual on the cell's size. The search stops at a charge of +4, though the defect may have more electrons to lose. So a level may be missing where the Fermi level is low. Runs beyond it were made, but some didn't settle or moved atoms too far out for this cell.", "These further numbers aren't settled. Another state at a charge of +4 isn't counted, since a rearrangement reached the far half of the cell before the hybrid's own relaxation. If it is counted, then by DD-RSH-CAM's own states, at +4, +3, +2, +1, 0, −1 and −2, (+4/0) lies 3.85 eV above the valence-band top."]}, "run_times": ["HSE06 single point, with a search for lower states, in our DFT code, 2 runs (72 atoms): 14 to 15 s each on one H200.", "HSE06 relaxation, with a search for lower states, in our DFT code, 5 runs (72 atoms): 12 to 29 s each on one H200.", "HSE06 band edges of the host in our DFT code (9 atoms): 10 s on 16 vCPUs (AMD EPYC).", "HSE06 relaxation of the host's own cell in our DFT code (9 atoms): 19 s on 8 vCPUs (AMD EPYC).", "HSE06 band edges of the host in our DFT code (9 atoms): 29 s on 8 vCPUs (Intel Xeon).", "HSE06 relaxation, with a search for lower states, in our DFT code, 5 runs (72 atoms): 306 to 512 s each on 8 vCPUs (AMD EPYC, Intel Xeon).", "DD-RSH-CAM single point, with a search for lower states, in our DFT code, 2 runs (72 atoms): 16 to 21 s each on one H200.", "DD-RSH-CAM relaxation, with a search for lower states, in our DFT code, 6 runs (72 atoms): 19 to 37 s each on one H200.", "DD-RSH-CAM band edges of the host in our DFT code (9 atoms): 22 s on 16 vCPUs (AMD EPYC).", "DD-RSH-CAM relaxation of the host's own cell in our DFT code (9 atoms): 56 s on 8 vCPUs (AMD EPYC).", "DD-RSH-CAM band edges of the host in our DFT code (9 atoms): 30 s on 8 vCPUs (AMD EPYC).", "DD-RSH-CAM relaxation, with a search for lower states, in our DFT code, 5 runs (72 atoms): 538 to 832 s each on 8 vCPUs (AMD EPYC, Intel Xeon)."]}